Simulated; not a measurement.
{"formula": "Rb2KVF6", "space_group": "P-1", "property": "effective masses", "method": {"name": "r²SCAN+U without spin–orbit coupling or phonons, as the bare bands' conductivity masses, averaged over each edge's carriers at 300 K", "program": "The DFT code and BoltzTraP2 26.3.1"}, "notes": ["A carrier's mass is the harmonic mean over directions.", "The distance to the next band is the least at one k-point, among the states within 0.1 eV of the edge.", "A density-of-states mass is that of one band with both spins which would hold as many carriers.", "The moments are held in their order, which a real crystal may have lost at 300 K. Another order, even of nearly the same energy, can halve or double a heavy mass.", "Values are capped at 50 mₑ. A heavier mass is only rough, and the interpolation's noise can make it far too light.", "These masses can depend strongly on the U, and with the same U two codes differed by a quarter in one of our tests. Real carriers in such a crystal may hop as small polarons, which are left out.", "Coordinates of k are in the reciprocal axes of the conventional cell.", "The remaining notes are on the crystal's structure and ground state.", "In our tests on five chlorides and bromides, the gap in r²SCAN with a U was up to 1.5 eV too narrow. We have tested no fluoride, whose gap may be several eV too narrow.", "r²SCAN+U can choose the wrong magnetic order, or give one to a crystal that really has none.", "With a U, an order of the d orbitals can distort a crystal far more than it really does."], "caution": "Some of these results are doubtful; see the notes after them.", "values": {"electron_mass_mₑ": "over 50", "electron_masses_by_direction_mₑ": {"at 20° from the normal to the bc plane": "over 50", "at 22° from [011]": "over 50", "at 11° from [01−1]": "over 50"}, "electron_density_of_states_mass_mₑ": 16, "effective_density_of_conduction_states_at_300_K_per_cm3": 1.6e+21, "conduction_bottom_at": "Γ", "distance_to_the_next_conduction_band_of_its_spin_eV": 2.17, "distance_to_the_conduction_bottom_of_the_other_spin_eV": 1.24, "hole_mass_mₑ": "over 50", "hole_masses_by_direction_mₑ": {"at 8° from [110]": 49, "at 15° from [1−10]": "over 50", "at 16° from the normal to the ab plane": "over 50"}, "hole_density_of_states_mass_mₑ": 20, "effective_density_of_valence_states_at_300_K_per_cm3": 2.3e+21, "valence_top_at": "zone-boundary point k = (0.5, 0, −0.5)", "distance_to_the_next_valence_band_of_its_spin_eV": 0.0, "distance_to_the_valence_top_of_the_other_spin_eV": "over 3"}, "structure": {"cell": {"a": 6.21, "b": 6.213, "c": 6.281, "alpha": 60.96, "beta": 89.97, "gamma": 60.09}, "sites": [["Rb", "2i", 0.2503, 0.5021, 0.7418], ["K", "1a", 0, 0, 0], ["V", "1f", 0.5, 0, 0.5], ["F", "2i", 0.2479, 0.9913, 0.3267], ["F", "2i", 0.2615, 0.436, 0.3074], ["F", "2i", 0.3407, 0.9628, 0.7712]], "relaxed_in": "r²SCAN+U (U = 1 eV on V)", "starting_structure": "a calculated one from the Alexandria database"}, "ground_state": {"method": "r²SCAN+U", "program": "dft", "energy_above_hull_meV_per_atom": 0, "magnetic_order": "ferromagnetic", "kind_of_order_is_decided_in_this_method": false}, "notes_on_the_results": {"notes": ["Electrons, whose edge lies at Γ: 91 mₑ at 20° from the normal to the bc plane, 130 at 22° from [011] and 190 at 11° from [01−1], with a harmonic mean of 120. Their density-of-states mass, that of one band with both spins which would hold as many carriers as all their valleys do, is 15.8 mₑ. At the edge's own wavevector, the next band of its spin lies 2.17 eV higher. Among the states within 0.1 eV of the edge, that vertical distance is no smaller. The other spin's edge lies about 1.24 eV higher.", "Holes, whose edge lies at the zone-boundary point k = (0.5, 0, −0.5): 49.4 mₑ at 8° from [110], 68 at 15° from [1−10] and 120 at 16° from the normal to the ab plane, with a harmonic mean of 69. Their density-of-states mass, that of one band with both spins which would hold as many carriers as all their valleys do, is 20.2 mₑ. At the edge's own wavevector, the next band of its spin lies 0.09 eV lower. Among the states within 0.1 eV of the edge, that vertical distance falls to zero. The other spin's edge lies about 3.60 eV lower.", "The gap of these bands, 1.85 eV, is well under HSE06's, 3.68, but HSE06 can overstate the gaps of such compounds, so either may be the nearer.", "The remaining notes are on the crystal's structure and ground state.", "The crystal's relaxation began in space group I4/m with 10 atoms in the primitive cell, and didn't keep that symmetry.", "The magnetic order is undecided, since the lowest states are too close to rank with confidence."], "on_the_method": {"known_error": "We have no test on magnets or on bands as narrow as its electrons' and holes', whose masses depend strongly on the functional and the U, and whose real carriers often hop as small polarons."}}, "run_times": {"this_property": ["r²SCAN+U single point with band energies, 4 runs (10 atoms, 6×6×6 k-mesh, spin-polarised): from 24 s (bands at 172 k-points) to 40 s (bands at 320 k-points) on 16 vCPUs (Intel Xeon), summing to 2.0 min.", "BoltzTraP2, band interpolation and Boltzmann transport (10 atoms, 3 bands, 172 irreducible k-points): 3 s on 4 vCPUs (AMD EPYC).", "Together these used 32 vCPU-minutes."]}}